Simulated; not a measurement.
{"formula": "Ti2AsN", "space_group": "R3m", "property": "plasma frequency and Fermi velocity", "method": {"name": "r²SCAN", "program": "The DFT code and BoltzTraP2 26.3.1", "known_error": "In our tests on 28 metals, its plasma frequencies missed the measured ones by 13% in the median and were mostly too high, most of all in the magnets Fe and FeSn, at 1.7 and 2.6 times the measured."}, "notes": ["BoltzTraP2 interpolated the bands from 438 irreducible k-points. The sums over the Fermi surface are at 300 K, without spin–orbit coupling. The plasma frequency is Drude's, unscreened. All electrons are taken to have one mean free path λ, which isn't calculated. Correlations that make electrons heavier are left out."], "structure": {"cell": {"a": 3.175, "c": 17.625}, "sites": [["Ti", "3a", 0, 0, 0], ["Ti", "3a", 0, 0, 0.2083], ["As", "3a", 0, 0, 0.438], ["N", "3a", 0, 0, 0.6081]], "relaxed_in": "r²SCAN", "starting_structure": "a calculated one from the Alexandria database"}, "values": {"plasma_frequency_eV": 2.37, "rms_fermi_velocity_1e5_m_per_s": 4.19, "resistivity_times_mean_free_path_1e-16_ohm_m2": 39.0, "lowest_plasma_frequency_eV": 2.14, "highest_plasma_frequency_eV": 2.48, "resistivity_times_mean_free_path_along_best_axis_1e-16_ohm_m2": 36.7, "resistivity_times_mean_free_path_along_worst_axis_1e-16_ohm_m2": 44.4}, "ground_state": {"method": "r²SCAN", "program": "dft", "energy_above_hull_meV_per_atom": 107, "magnetic_order": "none"}, "notes_on_the_results": {"notes": ["The plasma frequency is 2.48 eV in the ab plane and 2.14 along c, with a root mean square of 2.37. On their own k-mesh, these sums have 0.16 states per eV and atom at the Fermi level.", "The resistivity times λ is 36.7 × 10⁻¹⁶ Ω m² in the ab plane and 44.4 along c, with a harmonic mean of 39.0."]}, "run_times": {"this_property": ["r²SCAN single point with band energies, 3 runs (4 atoms, 864 k-points): from 11 s (bands at 320 k-points) to 15 s (bands at 438 k-points) on 4 vCPUs, summing to 39 s.", "BoltzTraP2, band interpolation and Boltzmann transport, 2 runs (4 atoms, 4 bands): 4 s (169 irreducible k-points) and 5 s (438 irreducible k-points) on 4 vCPUs (AMD EPYC).", "Together these used 3.2 vCPU-minutes."]}}